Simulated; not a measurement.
{"series": "AlH2(acac)* (acac is acetylacetonate, C5H7O2), on the clean faces of conductors", "what_changes": "the face", "about": "These values are gathered from the members' own records, and the series may have further members that aren't given here. A pair of members is compared in the methods that have both. The methods disagree on it if two put it in opposite orders, each by more than any stated margin, and it's otherwise too close to tell if one is within that margin. Signs are counted likewise. A percentage is null where the mean size is within the margin. Agreement between methods doesn't show that they're right.", "quantities": [{"quantity": "the energy of AlH2(acac)(g) → AlH2(acac)*, in eV", "methods_and_checks": ["Plane-wave PAW DFT. rev-vdW-DF2 made the structures and vibrations, from starts that learned potentials proposed, and r²SCAN+rVV10, optB88-vdW and RPBE are single points on those structures. optB88-vdW is close kin to rev-vdW-DF2, so their agreement shows little, and RPBE has no dispersion, so it binds large fragments too weakly. A star marks what is adsorbed. Each fragment is alone in its cell on a clean face, where a film that grows is crowded and rough. Energies are electronic, with no zero-point energy unless they say so. Against 9 binding energies of H, O and small molecules on Ru, Rh and Ir, derived from measurements, the mean absolute error was 0.33 eV (29% of the mean size) in rev-vdW-DF2, 0.49 (43%) in r²SCAN+rVV10, 0.33 (29%) in optB88-vdW and 0.29 (25%) in RPBE. In rev-vdW-DF2, all of them were too strong. RPBE's error is mostly that of NH₃ and two alkanes, which it binds too weakly or not at all. In rev-vdW-DF2, 7 differences between them of over 0.2 eV (0.61 on average) were 25% off, and 100% had the right sign. So rev-vdW-DF2 missed our pass mark (0.2 eV and 25%, with differences under 50% off and 85% right in sign). Trends between faces are barely tested. No measured case had a halogen, a precursor or a large ligand, or was on Mo or a compound. In all 26 whole reactions that were checked against tabulated enthalpies (of metal halides, carbonyls and RuO₄), all four methods put the way from the gaseous precursor to the film too far uphill, by a mean 1.6 to 1.9 eV a molecule (47% to 57% of the mean size). Their spread doesn't show this error, and how it's shared among the steps is unknown."], "members": [{"member": "Al₃Sc(111)", "rev-vdW-DF2": -1.77, "r²SCAN+rVV10": -1.88, "optB88-vdW": -1.84, "RPBE": 0.1}, {"member": "Co(0001)", "note": "In DFT 1 of its 6 starts didn't stay whole, and the lowest of those became AlH(acac)* + H*, so this minimum may be a high and short-lived one, whose energy is no guide to how strongly the face binds it.", "rev-vdW-DF2": -1.93, "r²SCAN+rVV10": -2.02, "optB88-vdW": -1.83, "RPBE": 0.18}, {"member": "CoAl(110)", "note": "In DFT 1 of its 2 starts didn't stay whole, and the lowest of those became AlH(acac)* + H*, so this minimum may be a high and short-lived one, whose energy is no guide to how strongly the face binds it.", "rev-vdW-DF2": -3.49, "r²SCAN+rVV10": -4.02, "optB88-vdW": -3.37, "RPBE": -2.52}, {"member": "Cu(111)", "note": "In DFT 2 of its 5 starts didn't stay whole, and the lowest of those became AlH(acac)* + H*, so this minimum may be a high and short-lived one, whose energy is no guide to how strongly the face binds it.", "rev-vdW-DF2": -1.41, "r²SCAN+rVV10": -1.91, "optB88-vdW": -1.37, "RPBE": -0.25}, {"member": "Ir(111)", "note": "It is 3.65 eV higher in rev-vdW-DF2 in the lowest pose found with no bond past the usual limit.", "rev-vdW-DF2": -3.81, "r²SCAN+rVV10": -4.46, "optB88-vdW": -3.71, "RPBE": -2.73}, {"member": "IrAl(110)", "rev-vdW-DF2": -3.68, "r²SCAN+rVV10": -4.31, "optB88-vdW": -3.53, "RPBE": -2.8}, {"member": "Mo(110)", "note": "In DFT 4 of its 6 starts didn't stay whole, and the lowest of those became Al(acac)* + 2 H*, so this minimum may be a high and short-lived one, whose energy is no guide to how strongly the face binds it.", "rev-vdW-DF2": -3.52, "r²SCAN+rVV10": -3.93, "optB88-vdW": -3.39, "RPBE": -1.44}, {"member": "Ni(111)", "note": "It is 0.20 eV higher in rev-vdW-DF2 in the lowest pose found with no bond past the usual limit. It has a pose 0.19 eV lower in rev-vdW-DF2 that counts as broken, though its Al–H distance is only 2.24 Å, so its energy depends on where a bond is taken to end. In DFT 4 of its 7 starts didn't stay whole, and the lowest of those became AlH(acac)* + H*, so this minimum may be a high and short-lived one, whose energy is no guide to how strongly the face binds it.", "rev-vdW-DF2": -2.15, "r²SCAN+rVV10": -2.49, "optB88-vdW": -2.08, "RPBE": -0.12}, {"member": "NiAl(100)", "note": "It is 0.28 eV higher in rev-vdW-DF2 in the lowest pose found with no bond past the usual limit.", "rev-vdW-DF2": -3.68, "r²SCAN+rVV10": -4.03, "optB88-vdW": -3.78, "RPBE": -1.98}, {"member": "NiAl(110)", "rev-vdW-DF2": -1.94, "r²SCAN+rVV10": -2.39, "optB88-vdW": -1.84, "RPBE": -1.05}, {"member": "Ni₂Al₃(10-11)", "rev-vdW-DF2": -3.02, "r²SCAN+rVV10": -3.29, "optB88-vdW": -3.11, "RPBE": -1.51}, {"member": "Pt(111)", "rev-vdW-DF2": -0.31, "r²SCAN+rVV10": -0.62, "optB88-vdW": -0.35, "RPBE": 1.3}, {"member": "Rh(111)", "note": "In DFT 5 of its 6 starts didn't stay whole, and the lowest of those became Al(acac)* + 2 H*, so this minimum may be a high and short-lived one, whose energy is no guide to how strongly the face binds it.", "rev-vdW-DF2": -2.59, "r²SCAN+rVV10": -3.34, "optB88-vdW": -2.41, "RPBE": -0.43}, {"member": "RhAl(110)", "rev-vdW-DF2": -3.2, "r²SCAN+rVV10": -3.7, "optB88-vdW": -3.07, "RPBE": -2.3}, {"member": "Ru(0001)", "rev-vdW-DF2": -3.45, "r²SCAN+rVV10": -4.03, "optB88-vdW": -3.33, "RPBE": -2.16}, {"member": "RuAl(100)", "rev-vdW-DF2": -2.93, "r²SCAN+rVV10": -3.06, "optB88-vdW": -3.0, "RPBE": -1.44}, {"member": "RuAl(110)", "rev-vdW-DF2": -3.76, "r²SCAN+rVV10": -4.24, "optB88-vdW": -3.65, "RPBE": -2.87}, {"member": "η₂-CuAl(001)", "rev-vdW-DF2": -2.71, "r²SCAN+rVV10": -2.9, "optB88-vdW": -2.89, "RPBE": -1.1}, {"member": "θ-CuAl₂(001)", "note": "It moves an atom of the slab by 0.8 Å, so it doesn't simply lie on the face as that was cut.", "rev-vdW-DF2": -2.23, "r²SCAN+rVV10": -2.51, "optB88-vdW": -2.42, "RPBE": -0.73}, {"member": "θ-CuAl₂(101)", "rev-vdW-DF2": -1.55, "r²SCAN+rVV10": -1.86, "optB88-vdW": -1.64, "RPBE": 0.08}], "agreement": {"margin": 0.05, "all methods but RPBE": {"on_each_member's_sign": {"agree": 20, "disagree": 0}, "on_each_pair's_order": {"agree": 168, "disagree": 7, "too_close_to_tell": 15}}, "all methods": {"on_each_member's_sign": {"agree": 16, "disagree": 4}, "on_each_pair's_order": {"agree": 155, "disagree": 25, "too_close_to_tell": 10}}, "r²SCAN+rVV10 against rev-vdW-DF2": {"on_each_member's_sign": {"agree": 20, "disagree": 0}, "on_each_pair's_order": {"agree": 174, "disagree": 4, "too_close_to_tell": 12}, "mean_difference": -0.393, "mean_absolute_difference_as_percent_of_the_mean_size": 14.8, "mean_absolute_difference_in_changes_between_members_as_percent_of_their_mean_size": 19.8}, "optB88-vdW against rev-vdW-DF2": {"on_each_member's_sign": {"agree": 20, "disagree": 0}, "on_each_pair's_order": {"agree": 179, "disagree": 2, "too_close_to_tell": 9}, "mean_difference": 0.026, "mean_absolute_difference_as_percent_of_the_mean_size": 4.1, "mean_absolute_difference_in_changes_between_members_as_percent_of_their_mean_size": 12.0}, "RPBE against rev-vdW-DF2": {"on_each_member's_sign": {"agree": 16, "disagree": 4}, "on_each_pair's_order": {"agree": 164, "disagree": 18, "too_close_to_tell": 8}, "mean_difference": 1.47, "mean_absolute_difference_as_percent_of_the_mean_size": 55.3, "mean_absolute_difference_in_changes_between_members_as_percent_of_their_mean_size": 46.8}}}]}